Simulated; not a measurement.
{"formula": "Li2TiGeO5", "space_group": "P4/nmm", "property": "the electronic and static permittivities, Born charges and optical vibrations at Γ", "method": {"name": "the dielectric response, starting from the crystal as relaxed in HSE06+D3", "program": "our DFT code", "run_in": "HSE06+D3", "as_run": ["Our DFT code calculated the response to a field and the vibrations at Γ by perturbation theory in HSE06+D3, for the relaxed crystal. The force constants come from a coarser k-mesh than usual, and are corrected by the change that r²SCAN shows between the two."], "by_quantity": ["birefringence: HSE06+D3, of the electrons alone, at long wavelengths; in size", "refractive index: HSE06+D3, of the electrons alone, at long wavelengths"], "in_general": "Perturbation theory gives the electronic permittivity and, except in most magnets, the Born charges. Where it can't take the ground state's functional, another stands in. Harmonic vibrations give the ions' part. Against measurements, r²SCAN's electronic permittivity was typically 5% off (HSE06's 2%), at worst 31% high or 66% low, and the top frequency 3%. Across 120 crystals, r²SCAN's static permittivity was typically 4% off below 20, and 21% above. Our DFT code gives the electrons' response and force constants. A repeat uses VASP. Our own scripts take slopes where runs give only forces or Berry phases, impose symmetry and sum rules, find the modes, and apply Gonze and Lee's formulas."}, "notes": ["Our DFT code calculated the response to a field and the vibrations at Γ by perturbation theory in HSE06+D3, for the relaxed crystal. The force constants come from a coarser k-mesh than usual, and are corrected by the change that r²SCAN shows between the two."], "caution": "Some of these results are doubtful; see the notes after them.", "structure": {"origin_choice": 2, "cell": {"a": 6.564, "c": 4.331}, "sites": [["Li", "4d", 0, 0, 0], ["Ti", "2c", 0.25, 0.25, 0.3869], ["Ge", "2b", 0.75, 0.25, 0.5], ["O", "2c", 0.25, 0.25, 0.7769], ["O", "8i", 0.25, 0.5363, 0.2629]], "relaxed_in": "HSE06+D3", "starting_structure": "a calculated one from the Materials Project"}, "values": {"electronic_permittivity": 3.34, "static_permittivity": null, "refractive_index": 1.826, "birefringence": 0.047, "lowest_optical_vibration_at_Γ_in_cm⁻¹": -60, "highest_vibration_at_Γ_without_the_longitudinal_shift_in_cm⁻¹": 895, "highest_vibration_at_Γ_with_the_longitudinal_shift_in_cm⁻¹": 970}, "notes_on_the_results": {"notes": ["Electronic permittivity ε∞, with the ions held: 3.39 in the plane of a and b and 3.22 along c, with a mean of 3.34. Well below the gap and above the vibrations, the mean gives a refractive index of 1.826, and the birefringence is 0.047, with the lower index for a field along c.", "Born charges in e, as means over directions: Li +1.14 (principal values +0.99, +1.08 and +1.34), Ti +4.30 (principal values +3.80, +4.55 and +4.55), Ge +3.43 (principal values +2.47, +3.91 and +3.91), O1 −1.84 (principal values −3.24, −1.13 and −1.13), O2 −2.04 (principal values −3.25, −1.46 and −1.41).", "The static permittivity is too unsure to count as a result. A vibration at Γ is imaginary, at 60i cm⁻¹, so in HSE06+D3 the crystal would distort, unless zero-point motion or heat holds it. The ions' response holds only at a minimum. Moving the atoms along the vibration at 60i cm⁻¹ would lower the space group to Aem2 or Pmn2_1, or further, depending on how its components are combined. From the electrons and the real vibrations alone, the static permittivity would be 9.85 in the plane of a and b and 9.03 along c, with a mean of 9.58.", "Optical vibrations at Γ, without the longitudinal shift, run from 60i to 895 cm⁻¹, and number 51. The lowest one's kinetic energy is 61% Li and 38% O, and the highest one's 89% O. With the field that a long polar wave brings, the highest frequency in any direction is 970 cm⁻¹, and that vibration's kinetic energy is 76% O and 18% Ti.", "By site, the lowest vibration's kinetic energy is 61% Li and 35% O1."], "on_the_method": {"caveats": ["The static permittivity is too unsure to count as a result. A vibration at Γ is imaginary, at 60i cm⁻¹, so in HSE06+D3 the crystal would distort, unless zero-point motion or heat holds it."]}}, "run_times": {"this_calculation": ["Our DFT code, HSE06+D3 DFPT Γ-point phonons with their ground state (18 atoms, 36 k-points): 2.5 min on 16 vCPUs (AMD EPYC).", "Our DFT code, r²SCAN DFPT Γ-point phonons with their ground state, 2 runs (18 atoms): 91 s (48 k-points) and 2.7 min (36 k-points) on 16 vCPUs (Intel Xeon).", "Our DFT code, HSE06 single point (18 atoms, 16 k-points): 8 s on 16 vCPUs (AMD EPYC).", "Our DFT code, HSE06 DFPT permittivity and Born charges with their ground state (18 atoms, 16 k-points): 58 s on 16 vCPUs (AMD EPYC).", "Together these used 2.1 vCPU-hours."]}}